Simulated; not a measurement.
{"formula": "Li4UF8", "space_group": "Pnma", "property": "relaxed structure and formation energy", "method": {"name": "r²SCAN+U (U = 1 eV on uranium)", "program": "dft", "known_error": "On oxides and halides of Ce and uranium in our tests, it missed measured formation enthalpies by 0.04 eV per atom on average."}, "notes": ["A learned potential took the relaxation's first steps, and DFT finished it. No distortion of lower symmetry was looked for, except any that an order of spins or orbitals brings, so the crystal may be unstable against one.", "The values with spin–orbit coupling rest on a further run, with no atom moved and the spins started along c. All the others leave it out.", "The hull is built from a list of measured and predicted phases of these elements, in the same method. Most of those were relaxed by a learned potential and then loosely by DFT, which in a few left the potential's cell as it was.", "The energies of the metals with a U, and of O₂, F₂ and Cl₂, each have a shift that is fitted to measured formation enthalpies.", "In our tests on fluorides of Cr and Co, the method favoured the metal's higher valence by about 0.2 eV per metal atom, which bears on the energy above the hull.", "A label such as Li1 counts that element's sites, in the structure's order.", "The formation energy is relative to bcc Li, uranium's fitted energy and F₂'s fitted energy.", "Our list of phases has no other structure of this formula, so none was compared.", "The moments on uranium are the spins alone, without the orbital moment, which opposes the spin and is usually as large or larger. The real moments on uranium, and their order, may be quite different, or they may vanish.", "Uranium has no stable isotope, so this crystal is radioactive.", "The formation energy isn't corrected for spin–orbit coupling.", "In our tests on UO₂, CeO₂ and CeF₃, the gap in r²SCAN+U was about 1 to 3 eV too narrow (against the measured gaps in Chen and Kaltsoyannis, J. Phys. Chem. C 126, 11426, 2022; Lukens et al., Chemical Science, 2023; and Itoh et al., Journal of Luminescence, 2009).", "With spin–orbit coupling a gap in r²SCAN+U is usually too narrow, so it needn't be nearer the real one than the gap without.", "r²SCAN+U can choose the wrong magnetic order, or give one to a crystal that really has none."], "caution": "Some of these results are doubtful; see the notes after them.", "structure": {"cell": {"a": 9.717, "b": 10.038, "c": 5.777}, "sites": [["Li", "8d", 0.1019, 0.0787, 0.1283], ["Li", "8d", 0.1275, 0.0527, 0.6226], ["U", "4c", 0.3638, 0.25, 0.8698], ["F", "4c", 0.1883, 0.25, 0.6268], ["F", "4c", 0.2001, 0.25, 0.1308], ["F", "8d", 0.0174, 0.6093, 0.1329], ["F", "8d", 0.0175, 0.6134, 0.6141], ["F", "8d", 0.2406, 0.5305, 0.3774]], "relaxed_in": "r²SCAN+U (U = 1 eV on uranium)", "before_relaxation": {"source": "a calculated one from the Materials Project", "space_group": "Pnma", "cell": {"a": 9.965, "b": 10.128, "c": 5.893}, "sites": [["Li", "8d", 0.1005, 0.0796, 0.1295], ["Li", "8d", 0.1279, 0.054, 0.6212], ["U", "4c", 0.3629, 0.25, 0.8688], ["F", "4c", 0.1977, 0.25, 0.6219], ["F", "4c", 0.202, 0.25, 0.1246], ["F", "8d", 0.0161, 0.6107, 0.1378], ["F", "8d", 0.0182, 0.6159, 0.6104], ["F", "8d", 0.238, 0.5315, 0.3742]]}}, "values": {"formation_energy_eV_per_atom": -3.503, "energy_above_hull_meV_per_atom": 13, "band_gap_eV": 1.95, "gap_is_direct": false, "least_direct_gap_eV": 1.98, "density_g_per_cm3": 4.93, "volume_Å3_per_atom": 10.84, "magnetic_order": "ferromagnetic", "kind_of_order_is_decided_in_this_method": false, "net_moment_μB_per_formula_unit": 2.0, "band_gap_with_spin_orbit_eV": 1.78, "dimensions_of_bonding": 3, "is_polar": false, "nearest_neighbours_Å": {"Li–F": 1.92, "U–F": 2.19}, "neighbours": {"Li1": "6 F at 1.92 to 2.26 Å [LiF₆ octahedron, uneven bonds, angles 78 to 102°]", "Li2": "6 F at 1.96 to 2.07 Å [LiF₆ octahedron, angles 82 to 106°]", "U": "8 F at 2.19 to 2.43 Å [1 more F at 3.15 Å]", "F1 and F2": "2 Li at 1.97 to 2.07 Å and 1 U at 2.19 to 2.21 Å", "F3": "3 Li (1 at 1.93, 1 at 2.06 and 1 at 2.07 Å) and 1 U at 2.28 Å", "F4": "3 Li (1 at 1.92, 1 at 1.98 and 1 at 2.06 Å) and 1 U at 2.28 Å", "F5": "4 Li at 1.96 to 2.26 Å and 1 U at 2.43 Å"}, "shortest_distances_of_other_pairs_Å": {"Li–Li": 2.88, "Li–U": 3.24}, "lowest_mixture_of_other_formulas": [{"formula": "LiUF5", "space_group": "I4_1/a", "share_of_atoms": 0.538, "formation_energy_eV_per_atom": -3.801, "structure_is_from": "the Materials Project"}, {"formula": "LiF", "space_group": "Fm-3m", "share_of_atoms": 0.462, "formation_energy_eV_per_atom": -3.182, "structure_is_from": "the Materials Project"}], "energy_above_that_mixture_meV_per_atom": 13}, "notes_on_the_results": {"notes": ["The lowest orders that were compared lie within 1 meV per magnetic atom of each other, so in this method the crystal would order only below about 10 K, if at all, unless other pairs of spins couple more strongly.", "Through its 6 F, Li1 shares edges with 5 Li and 2 U, and corners with 3 Li (Li–F–Li 122 to 164°) and 2 U. Through its 6 F, Li2 shares edges with 5 Li and 3 U, and corners with 3 Li (Li–F–Li 147 to 161°). Through its 8 F, U shares edges with 10 Li, and corners with 4 Li.", "The relaxed crystal is itself among the listed phases, one from the Materials Project, and the Materials Project or the COD lists a sample in its space group.", "The magnetic order is undecided, since the lowest states are too close to rank with confidence.", "Occupations of the f shells' natural orbitals, out of 1 for each spin, with U = 1 eV on uranium: U, majority 1.00, 0.99, 0.08 × 2, 0.07, 0.05, 0.04 and minority 0.06 × 3, 0.05, 0.04, 0.03 × 2. These 5f orbitals are found without spin–orbit coupling, which would mix them, so the real states are combinations of them.", "The electrons with a U may settle in several states, and this is the lowest that a search found in this cell.", "The band gap is indirect, from Γ to the zone-boundary point k = (0.5, 0, 0.5). Both edges of the gap belong to the majority spin. The least direct gap within one spin lies at Γ. Here k is in the reciprocal axes of the conventional cell.", "Its band edges weren't searched for again with spin–orbit coupling, so its gap with that may be too wide."]}, "run_times": {"relaxation_and_ground_state": ["The learned potential PET-OMat, first guess at the structure, which DFT may not use (52 atoms): 8 s on 4 vCPUs (AMD EPYC).", "r²SCAN+U single point, 16 runs (spin-polarised): from 32 s (52 atoms, 16 k-points, light settings) to 2.7 min (52 atoms, 72 k-points) on 16 vCPUs (AMD EPYC), summing to 18 min.", "r²SCAN+U single point, 3 runs (52 atoms, light settings): from 38 s (16 k-points) to 86 s (8 k-points, spin-polarised) on 4 vCPUs (AMD EPYC), summing to 3.1 min.", "r²SCAN+U search for the lowest filling of the orbitals, 2 runs (52 atoms, spin-polarised, light settings): 78 s (8 k-points) and 4.7 min (4 k-points) on 4 vCPUs (AMD EPYC).", "r²SCAN+U relaxation (52 atoms, 16 k-points, spin-polarised, 9 steps): 4.2 min on 16 vCPUs (AMD EPYC).", "r²SCAN+U single point with band energies, 3 runs (52 atoms, spin-polarised): from 49 s (12 k-points, bands at 17 k-points) to 2.0 min (72 k-points, bands at 55 k-points) on 16 vCPUs (AMD EPYC), summing to 4.6 min.", "r²SCAN+U+SOC single point with band energies (52 atoms, 12 k-points, bands at 17 k-points): 11 min on 16 vCPUs (Intel Xeon).", "Together these used 11 vCPU-hours."]}}